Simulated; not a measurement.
{"formula": "La6Rh3Ag", "space_group": "P2_1/m", "property": "Bader charges", "method": {"name": "r²SCAN, with Bader's analysis of the density", "program": "our DFT code", "known_error": "In our tests on over 100 crystals, our DFT code's and VASP's mean charges of an element differed by 0.01 e in the median, and by about 0.3 e at most, in perchlorates, where our DFT code's match a calculation with all the electrons."}, "notes": ["Sites are numbered by element in the order of the structure's list, and are given only where an element's atoms differ by 0.05 e or more.", "A Bader charge is not an oxidation state: in a salt it's usually smaller, and in an alloy it also counts how the atoms share the space.", "Our own script averages the atoms' charges, and gives any maximum of the density on a bond between two like atoms of a non-metal or metalloid to those atoms.", "Electrons between the atoms, as in an electride, count as an atom's unless the density has a maximum there."], "structure": {"cell": {"a": 12.169, "b": 4.221, "c": 12.478, "beta": 110.37}, "sites": [["La", "2e", 0.0433, 0.25, 0.3746], ["La", "2e", 0.2437, 0.25, 0.7877], ["La", "2e", 0.4077, 0.25, 0.5676], ["La", "2e", 0.4433, 0.25, 0.1064], ["La", "2e", 0.7399, 0.25, 0.733], ["La", "2e", 0.9048, 0.25, 0.0506], ["Rh", "2e", 0.0008, 0.25, 0.7942], ["Rh", "2e", 0.4205, 0.25, 0.3403], ["Rh", "2e", 0.6674, 0.25, 0.0487], ["Ag", "2e", 0.7991, 0.25, 0.4343]], "relaxed_in": "r²SCAN", "starting_structure": "a calculated one from the Alexandria database"}, "values": {"mean_charges_e": {"La": 1.18, "Rh": -1.89, "Ag": -1.4}, "charges_of_unlike_sites_e": {"La1": 1.25, "La2": 1.2, "La3": 1.21, "La4": 1.22, "La5": 1.15, "La6": 1.04, "Rh1": -1.93, "Rh2": -1.87, "Rh3": -1.86}, "mean_basin_volumes_Å3": {"La": 27.4, "Rh": 33.1, "Ag": 36.7}}, "ground_state": {"method": "r²SCAN", "program": "our DFT code", "energy_above_hull_meV_per_atom": 17, "magnetic_order": "none"}, "run_times": {"this_property": ["Our DFT code, r²SCAN single point with Bader charges (20 atoms, 144 k-points): 24 s on 16 vCPUs (AMD EPYC)."]}}